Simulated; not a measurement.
{"formula": "NaNpWO4(SO4)", "space_group": "C2", "property": "relaxed structure and formation energy", "method": {"name": "r²SCAN+U (U = 1 eV on Np and 3 eV on W)", "program": "dft", "known_error": "On 18 oxides and halides of Np and Pu in our tests, each left out of the fit of its elements' energies, it missed measured formation enthalpies by 0.04 eV per atom on average, but, partly against estimated enthalpies, it put some halides 0.05 to 0.27 too low."}, "notes": ["A learned potential took the relaxation's first steps, and DFT finished it. No distortion of lower symmetry was looked for, except any that an order of spins or orbitals brings, so the crystal may be unstable against one.", "The values with spin–orbit coupling rest on a further run, with no atom moved and the spins started along c. All the others leave it out.", "The hull is built from a list of measured and predicted phases of these elements, in the same method. Most of those were relaxed by a learned potential and then loosely by DFT, which in a few left the potential's cell as it was.", "The energies of the metals with a U, and of O₂, F₂ and Cl₂, each have a shift that is fitted to measured formation enthalpies.", "A label such as O1 counts that element's sites, in the structure's order.", "Our list of phases has no other structure of this formula, so none was compared.", "The moments on neptunium are the spins alone, without the orbital moment, which opposes the spin and is usually as large or larger. The real moments on neptunium, and their order, may be quite different, or they may vanish.", "Neptunium has no stable isotope, so this crystal is radioactive.", "The formation energy isn't corrected for spin–orbit coupling.", "In our tests on NpO₂ and PuO₂, the gap in r²SCAN+U was 0.9 to 1.4 eV too narrow (against the measured gaps in McCleskey et al., J. Appl. Phys. 113, 013515, 2013).", "With spin–orbit coupling a gap in r²SCAN+U is usually too narrow, so it needn't be nearer the real one than the gap without.", "r²SCAN+U can choose the wrong magnetic order, or give one to a crystal that really has none."], "caution": "Some of these results are doubtful; see the notes after them.", "structure": {"cell": {"a": 7.258, "b": 11.798, "c": 5.085, "beta": 134.14}, "sites": [["Na", "2a", 0, 0, 0], ["Np", "2b", 0, 0.7443, 0.5], ["W", "2a", 0, 0.4905, 0], ["S", "2b", 0, 0.2373, 0.5], ["O", "4c", 0.1265, 0.5745, 0.8657], ["O", "4c", 0.1305, 0.167, 0.4274], ["O", "4c", 0.1975, 0.308, 0.8297], ["O", "4c", 0.2418, 0.9081, 0.6121]], "relaxed_in": "r²SCAN+U (U = 1 eV on Np and 3 eV on W)", "before_relaxation": {"source": "a calculated one from the Open Quantum Materials Database", "space_group": "I-4", "cell": {"a": 5.117, "c": 11.649}, "sites": [["Na", "2a", 0, 0, 0], ["Np", "2c", 0, 0.5, 0.25], ["W", "2b", 0, 0, 0.5], ["S", "2d", 0, 0.5, 0.75], ["O", "8g", 0.1354, 0.2631, 0.4169], ["O", "8g", 0.1352, 0.6997, 0.8221]]}}, "values": {"formation_energy_eV_per_atom": -2.4, "energy_above_hull_meV_per_atom": 14, "band_gap_eV": 2.23, "gap_is_direct": true, "least_direct_gap_eV": 2.23, "density_g_per_cm3": 6.42, "volume_Å3_per_atom": 13.02, "magnetic_order": "ferromagnetic", "kind_of_order_is_decided_in_this_method": false, "net_moment_μB_per_formula_unit": 4.0, "band_gap_with_spin_orbit_eV": 1.96, "dimensions_of_bonding": 3, "is_polar": true, "nearest_neighbours_Å": {"S–O": 1.49, "W–O": 1.78, "Np–O": 2.4, "Na–O": 2.45}, "neighbours": {"Na": "8 O at 2.45 to 2.84 Å [NaO₈ triangular dodecahedron]", "Np": "8 O at 2.40 to 2.60 Å [NpO₈ triangular dodecahedron]", "W": "4 O (2 at 1.78 and 2 at 1.79 Å) [WO₄ tetrahedron, angles 108 to 114°]", "S": "4 O at 1.49 Å", "O1 and O4": "1 W at 1.78 to 1.79 Å, 1 Np at 2.40 to 2.44 Å and 1 Na at 2.45 to 2.52 Å", "O2 and O3": "1 S at 1.49 Å, 1 Na at 2.58 to 2.84 Å and 1 Np at 2.57 to 2.60 Å"}, "shortest_distances_of_other_pairs_Å": {"Na–W": 3.63, "Na–Np": 3.89, "Np–W": 3.9}, "lowest_mixture_of_other_formulas": [{"formula": "WO3", "space_group": "Pbcn", "share_of_atoms": 0.333, "formation_energy_eV_per_atom": -2.2, "structure_is_from": "the Materials Project"}, {"formula": "Na2SO4", "space_group": "Fddd", "share_of_atoms": 0.292, "formation_energy_eV_per_atom": -2.054, "structure_is_from": "the Materials Project"}, {"formula": "NpO(SO4)", "space_group": "C2/c", "share_of_atoms": 0.194, "formation_energy_eV_per_atom": -2.426, "structure_is_by_analogy": true}, {"formula": "NpO2", "space_group": "Fm-3m", "share_of_atoms": 0.167, "formation_energy_eV_per_atom": -3.662, "structure_is_from": "the Materials Project"}, {"formula": "S", "share_of_atoms": 0.014}], "energy_above_that_mixture_meV_per_atom": 14}, "notes_on_the_results": {"notes": ["The lowest orders that were compared lie within 1 meV per magnetic atom of each other, so in this method the crystal would order only below about 10 K, if at all, unless other pairs of spins couple more strongly.", "The crystal's relaxation began in space group I-4 with 12 atoms in the primitive cell, and didn't keep that symmetry.", "Through its 8 O, Na shares edges with 4 Np, and corners with 4 W and 4 S. Through its 8 O, Np shares edges with 4 Na, and corners with 4 W and 4 S. Through its 4 O, W shares corners with 4 Na and 4 Np. Through its 4 O, S shares corners with 4 Na and 4 Np.", "The formation energy is relative to bcc Na, Np's fitted energy, W's fitted energy, orthorhombic S₈ and O₂'s fitted energy.", "The magnetic order is undecided, since the lowest states are too close to rank with confidence.", "The gap depends on the order: in r²SCAN+U and on the same k-points, another state, with opposed spins and no net moment, has a gap that is 0.14 eV wider.", "Occupations of the f and d shells' natural orbitals, out of 1 for each spin, with U = 1 eV on Np and 3 eV on W: Np, majority 1.00, 0.99 × 3, 0.03 × 2, 0.02 and minority 0.03 × 2, 0.02 × 2, 0.01 × 3; W, majority 0.39, 0.38 × 2, 0.37, 0.36 and minority 0.37 × 3, 0.36, 0.35. These 5f orbitals are found without spin–orbit coupling, which would mix them, so the real states are combinations of them.", "The electrons with a U may settle in several states, and this is the lowest that a search found in this cell. The orbitals with a U have less symmetry than the starting structure, and the atoms were free to follow. An order of f orbitals can distort a crystal far more here than it really does.", "The band gap is direct, at Γ. Both edges of the gap belong to the majority spin."]}, "run_times": {"relaxation_and_ground_state": ["The learned potential PET-OMat, first guess at the structure, which DFT may not use (12 atoms): 9 s on 4 vCPUs (AMD EPYC).", "r²SCAN+U single point, 12 runs (spin-polarised): from 30 s (12 atoms, 32 k-points, light settings) to 5.0 min (12 atoms, 60 k-points) on 4 vCPUs (Intel Xeon), summing to 21 min.", "r²SCAN+U single point, 2 runs (24 atoms, spin-polarised, light settings): 26 s (36 k-points) and 37 s (30 k-points) on 16 vCPUs (Intel Xeon).", "r²SCAN+U search for the lowest filling of the orbitals, 3 runs (12 atoms, 16 k-points, spin-polarised, light settings): 30 s to 3.3 min each on 4 vCPUs (Intel Xeon), summing to 6.0 min.", "r²SCAN+U relaxation, 5 runs (spin-polarised): from 65 s (12 atoms, 256 k-points, 2 steps) to 2.4 min (12 atoms, 75 k-points, 10 steps) on 16 vCPUs, summing to 8.3 min.", "r²SCAN+U single point with band energies, 2 runs (12 atoms, 256 k-points, spin-polarised): 42 s (bands at 124 k-points) and 57 s (bands at 5 k-points) on 16 vCPUs.", "r²SCAN+U single point with band energies (12 atoms, 36 k-points, bands at 14 k-points, spin-polarised): 53 s on 4 vCPUs (Intel Xeon).", "r²SCAN+U+SOC single point with band energies, 2 runs (12 atoms, 36 k-points): 85 s (bands at 14 k-points) and 6.1 min (with a search for the band edges over many further k-points) on 16 vCPUs (Intel Xeon).", "Together these used 6.8 vCPU-hours."]}}